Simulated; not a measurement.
{"formula": "AcNiSbH", "space_group": "P3m1", "property": "optical response and colour of a metal", "method": {"name": "r²SCAN", "program": "dft", "known_error": "In our tests on 21 metals, its reflectance near 633 nm missed the measured one by 4 percentage points in the median, but by 19 to 28 in copper, TiN and AuAl₂, and in an earlier test by 38 in VN."}, "notes": ["The spectrum is that of independent particles, without local fields or spin–orbit coupling. The free electrons' damping isn't calculated, but taken as 0.1 eV. The transitions between bands are smeared by 0.1 eV, and their lifetimes, which would smooth peaks and dips, are left out.", "A reflectance is a flat surface's at normal incidence, and the colour is that of its mirror reflection in daylight. They and ε are means over polarisations. The film is free-standing and has that mean ε, and the sunlight is AM1.5G. The sphere is far smaller than the wavelength, and a value for a range is a mean over photon energy.", "The lowest plasmon is taken as the first energy at which ε₁ rises through zero with an ε₂ under 2, or under 5 if that zero is sharp. The strongest peak of energy loss can lie far higher. Over 8 eV ε₁ often grazes zero, so the plasmon can be many eV wide, and another zero could have counted. Its energy hasn't been tested against measurement."], "values": {"unscreened_plasma_energy_of_free_electrons_eV": 3.7, "least_unscreened_plasma_energy_over_polarisations_eV": 3.48, "polarisation_of_plasmon_and_onset": "along c", "lowest_plasmon_eV": 12.73, "interband_onset_eV": null, "reflectance_percent": {"450 nm": 35, "550 nm": 30, "633 nm": 29, "650 nm": 29}, "permittivity_at_633_nm": {"ε1": 6.2, "ε2": 6.5}, "interband_ε2": {"0.5 eV": 24, "0.75 eV": 15, "1 eV": 10, "1.25 eV": 6.4, "1.5 eV": 3.8, "2 eV": 6.2, "3 eV": 10, "5 eV": 8.2}, "colour_CIELAB": {"L*": 62, "a*": 0, "b*": -6, "C*": 6}, "sunlight_absorbed_by_an_opaque_piece_percent": 60, "daylight_through_a_10_nm_film_percent": 49, "width_of_hyperbolic_range_eV": 0.0, "absorption_of_a_small_sphere_in_water_um2_per_um3": {"400 to 700 nm": 12, "700 to 1350 nm": 13}, "mean_interband_ε2_from_800_to_2500_nm": 11}, "structure": {"cell": {"a": 4.451, "c": 4.626}, "sites": [["Ac", "1a", 0, 0, 0], ["Ni", "1b", "1/3", "2/3", 0.4262], ["Sb", "1c", "2/3", "1/3", 0.5086], ["H", "1b", "1/3", "2/3", 0.0886]], "relaxed_in": "r²SCAN", "starting_structure": "a calculated one from the Alexandria database"}, "ground_state": {"method": "r²SCAN", "program": "dft", "energy_above_hull_meV_per_atom": 0, "magnetic_order": "none"}, "notes_on_the_results": {"notes": ["The free electrons' plasma energy is 3.70 eV (3.5 across c and 4.1 along c). The plasmon is given for light polarised along c, where the crystal conducts best. That polarisation's ε₁ first rises through zero at 1.48 eV, but with an ε₂ of 4.1 that is too damped to count as a plasmon. With such a loss a zero counts only if its width is under a fifth of its energy, and this one's width is 0.55 eV. The lowest zero that is sharp, or has little loss, is the plasmon at 12.73 eV.", "Up to 8 eV, the mean ε₂ of the transitions between bands has local peaks of 10 at 3.1 eV and 10 at 5.5 eV. For light polarised along c, the ε₂ of the transitions between bands is already over 1 at 0.3 eV, the lowest energy that is looked at, so no onset is given. A clear window, in which it stays under 1 just above the plasmon, is looked for only where the plasmon lies under 5 eV.", "Between 0.5 and 5 eV, a small sphere of it in water absorbs with its most prominent peak at 1.33 eV, where its cross-section for each volume is 24 μm² per μm³ and ε is −2.0 + 5.3i. By 5 eV that cross-section has risen further, to 43. The sphere's plasmon needs ε₁ near −3.5 and a small ε₂.", "From 5.54 eV to 6.02 eV, ε₁ is negative for one polarisation and positive for another, and that is the widest of several such stretches. But to count as hyperbolic it has to be larger in size than ε₂ in both, and no such range is 0.05 eV wide. Within that stretch it comes nearest at 5.68 eV, where ε is −1.2 + 8.6i across c and 2.7 + 9.7i along c."]}, "run_times": {"this_property": ["r²SCAN single point with independent-particle optics (4 atoms, 900 k-points, 41 empty bands, k·p interpolation between the k-points): 51 min on 4 vCPUs (AMD EPYC)."]}}